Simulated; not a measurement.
{"formula": "Ni3B7O13I", "space_group": "F-43c", "property": "band gap", "method": {"name": "HSE06, without phonons or spin–orbit coupling, but for the values that name the coupling", "program": "dft", "known_error": "In our tests on 44 magnetic insulators of 3d metals, HSE06 missed the measured gap, mostly an edge of absorption, by 0.7 eV on average, and was usually too wide."}, "notes": ["Excitations within a partly filled d shell can absorb light far below this gap.", "That is with the moments along c, and is only an estimate, since a magnet's band edges may be other states in the two methods.", "Coordinates of k are in the reciprocal axes of the conventional cell.", "The remaining notes are on the crystal's structure and ground state.", "r²SCAN+U can choose the wrong magnetic order, or give one to a crystal that really has none."], "caution": "The crystal's structure or ground state is in some doubt; see the notes after the results.", "structure": {"cell": {"a": 12.051}, "sites": [["Ni", "24c", 0, 0.25, 0.25], ["B", "24d", 0.25, 0, 0], ["B", "32e", 0.0801, 0.0801, 0.0801], ["O", "8a", 0, 0, 0], ["O", "96h", 0.0183, 0.0977, 0.1799], ["I", "8b", 0.25, 0.25, 0.25]], "relaxed_in": "r²SCAN+U (U = 2.4 eV on Ni)", "starting_structure": "a calculated one from the Materials Project"}, "values": {"band_gap_eV": 4.01, "gap_type": "direct", "valence_top_at": "L", "conduction_bottom_at": "L", "least_direct_gap_eV": 4.01, "band_gap_with_spin_orbit_eV": 3.83, "sizes_of_the_largest_moments_within_atomic_spheres_μB": {"Ni": 1.7}}, "ground_state": {"method": "r²SCAN+U", "program": "dft", "energy_above_hull_meV_per_atom": 0, "band_gap_eV": 3.12, "band_gap_with_spin_orbit_eV": 2.94, "magnetic_order": "antiferromagnetic"}, "notes_on_the_results": {"notes": ["The valence bands are as high at a point near k = (0.93, 0.5, 0.03), to within 0.01 eV.", "The gap with spin–orbit coupling is HSE06's, less the 0.18 eV that the coupling takes from the gap in r²SCAN+U on this structure.", "The remaining notes are on the crystal's structure and ground state.", "The ground state's band edges weren't searched for again with spin–orbit coupling, so its gap with that may be too wide."]}, "run_times": {"this_property": ["HSE06 single point with band energies (48 atoms, 16 k-points, bands at 3 k-points, spin-polarised): 1.9 min on 16 vCPUs (AMD EPYC)."]}}